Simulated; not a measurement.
{"formula": "MgZn4(Se2O4)(Se2O5)2(SeO3)2", "space_group": "P1", "property": "band gap", "method": {"name": "HSE06, without phonons or spin–orbit coupling, but for the values that name the coupling", "program": "dft", "known_error": "In our tests on 150 semiconductors to which it gave 1 to 4 eV, HSE06 missed the measured gap by 0.3 eV on average, and was up to about 1 eV too narrow in ionic ones."}, "notes": ["Coordinates of k are in the reciprocal axes of the conventional cell."], "caution": "The crystal's structure or ground state is in some doubt; see the notes after the results.", "structure": {"cell": {"a": 6.217, "b": 6.722, "c": 10.71, "alpha": 90.59, "beta": 93.72, "gamma": 91.48}, "sites": [["Mg", "1a", 0.004, 0.0026, 0.0017], ["Zn", "1a", 0.2932, 0.6881, 0.4338], ["Zn", "1a", 0.3807, 0.234, 0.9439], ["Zn", "1a", 0.8057, 0.6764, 0.3019], ["Zn", "1a", 0.8302, 0.2355, 0.8029], ["Se", "1a", 0.0418, 0.0819, 0.2634], ["Se", "1a", 0.0534, 0.5406, 0.0561], ["Se", "1a", 0.0623, 0.818, 0.7239], ["Se", "1a", 0.5078, 0.5831, 0.7247], ["Se", "1a", 0.5235, 0.312, 0.2439], ["Se", "1a", 0.5512, 0.8511, 0.0378], ["Se", "1a", 0.5434, 0.0703, 0.5515], ["Se", "1a", 0.9908, 0.3252, 0.5324], ["O", "1a", 0.0395, 0.3237, 0.9568], ["O", "1a", 0.0949, 0.8301, 0.3019], ["O", "1a", 0.0914, 0.0295, 0.8154], ["O", "1a", 0.1729, 0.8849, 0.5945], ["O", "1a", 0.2883, 0.2112, 0.3217], ["O", "1a", 0.2946, 0.6877, 0.8076], ["O", "1a", 0.3185, 0.9837, 0.0443], ["O", "1a", 0.3806, 0.4994, 0.5932], ["O", "1a", 0.4268, 0.3819, 0.1033], ["O", "1a", 0.5172, 0.5352, 0.3218], ["O", "1a", 0.5342, 0.3705, 0.8146], ["O", "1a", 0.5628, 0.8621, 0.4655], ["O", "1a", 0.6691, 0.8868, 0.1834], ["O", "1a", 0.6819, 0.0457, 0.9627], ["O", "1a", 0.6993, 0.0186, 0.6813], ["O", "1a", 0.7294, 0.2303, 0.4708], ["O", "1a", 0.889, 0.4687, 0.1676], ["O", "1a", 0.9095, 0.7088, 0.971], ["O", "1a", 0.9152, 0.4193, 0.6689], ["O", "1a", 0.9976, 0.5299, 0.442]], "relaxed_in": "r²SCAN", "starting_structure": "a calculated one from the Materials Project"}, "values": {"band_gap_eV": 3.29, "gap_type": "indirect, but nearly direct", "valence_top_at": "zone-boundary point k = (0, 0.5, 0)", "conduction_bottom_at": "Γ", "least_direct_gap_eV": 3.3, "least_direct_gap_at": "Γ", "band_gap_with_spin_orbit_eV": 3.28}, "ground_state": {"method": "r²SCAN", "program": "dft", "energy_above_hull_meV_per_atom": 96, "band_gap_eV": 2.4, "magnetic_order": "none"}, "notes_on_the_results": {"notes": ["The gap with spin–orbit coupling is HSE06's, less the 0.01 eV that the coupling takes from the gap in r²SCAN on this structure.", "The remaining notes are on the crystal's structure and ground state.", "Learned potentials relaxed some other structures of this formula and put them higher, and DFT didn't calculate them, so one may still be lower."]}, "run_times": {"this_property": ["HSE06 single point with band energies (33 atoms, 24 k-points, bands at 5 k-points): 78 s on 32 vCPUs (Intel Xeon).", "r²SCAN+SOC single point with band energies (33 atoms, 24 k-points, with a search for the band edges over many further k-points): 2.9 min on 16 vCPUs (AMD EPYC).", "Together these used 88 vCPU-minutes.", "Of these, the runs added for a study of the band edges with spin–orbit coupling (methods run: r²SCAN+SOC) used 46 vCPU-minutes.", "A calculation may also rest on runs that weren't added for it."]}}